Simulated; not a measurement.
{"formula": "C18H32MnN2O8P2", "space_group": "P-1", "property": "magnetic ground state among collinear orders", "method": {"name": "r²SCAN+rVV10", "program": "dft", "known_error": "On insulators without a U in our tests, it told rightly whether a magnet has a net moment or is an antiferromagnet in 124 of 135, missed measured ordered moments by 0.4 μB on average, and gave an order to 9 of 22 that really have none. Its competing phases and elements may have used any of our builds. Put on one zero, their energies agreed within 0.13 meV per atom in nine of ten, but about one magnetic run in fifty ended in another state."}, "notes": ["The moments are spins alone, and a site's is that within a sphere whose radius is about 0.4 of its atom's shortest bond.", "Without a U, the gap in r²SCAN+rVV10 of a compound with moments on an open d shell can be several times too narrow."], "caution": "Some of these results are doubtful; see the notes after them.", "values": {"magnetic_order": "ferromagnetic", "kind_of_order_is_decided_in_this_method": false, "net_moment_μB_per_formula_unit": 5.0, "magnetisation_T": 0.1, "site_moments_μB": {"Mn": 4.18}, "list_of_orders": [{"order": "spins opposed in none of the Mn–Mn pairs at 6.56 Å, all at 8.66 Å and all at 10.17 Å", "energy_meV_per_magnetic_atom": -0.4}, {"order": "spins opposed in all of the Mn–Mn pairs at 6.56 Å, none at 8.66 Å and none at 10.17 Å", "energy_meV_per_magnetic_atom": -0.4}, {"order": "spins opposed in none of the Mn–Mn pairs at 6.56 Å, none at 8.66 Å and all at 10.17 Å", "energy_meV_per_magnetic_atom": -0.4}, {"order": "spins opposed in all of the Mn–Mn pairs at 6.56 Å, all at 8.66 Å and none at 10.17 Å", "energy_meV_per_magnetic_atom": -0.3}, {"order": "parallel spins", "energy_meV_per_magnetic_atom": 0}]}, "structure": {"cell": {"a": 6.561, "b": 8.665, "c": 10.166, "alpha": 78.41, "beta": 84.64, "gamma": 80.74}, "sites": [["N", "2i", 0.1971, 0.9823, 0.8096], ["H", "2i", 0.0271, 0.0884, 0.2838], ["H", "2i", 0.0227, 0.5227, 0.8123], ["H", "2i", 0.032, 0.5389, 0.636], ["H", "2i", 0.0251, 0.2871, 0.0374], ["H", "2i", 0.0766, 0.349, 0.7416], ["H", "2i", 0.1712, 0.9213, 0.4972], ["H", "2i", 0.1885, 0.7221, 0.3866], ["H", "2i", 0.2587, 0.2479, -0.0084], ["H", "2i", 0.2699, 0.5279, 0.4763], ["H", "2i", 0.3184, 0.5113, 0.9571], ["H", "2i", 0.3126, 0.2975, 0.3676], ["H", "2i", 0.3453, 0.3167, 0.191], ["H", "2i", 0.3373, 0.9379, 0.32], ["H", "2i", 0.4465, 0.0466, 0.8857], ["H", "2i", 0.4527, 0.6357, 0.3747], ["H", "2i", 0.5337, 0.3715, 0.2802], ["Mn", "1a", 0, 0, 0], ["C", "2i", 0.0152, 0.5327, 0.2679], ["C", "2i", 0.1256, 0.9476, 0.7015], ["C", "2i", 0.2385, 0.9533, 0.5792], ["C", "2i", 0.2475, 0.5397, 0.2642], ["C", "2i", 0.2932, 0.6115, 0.3821], ["C", "2i", 0.3681, 0.3718, 0.2751], ["C", "2i", 0.3879, 0.021, 0.7974], ["C", "2i", 0.4371, 0.9966, 0.5644], ["C", "2i", 0.4891, 0.9703, 0.3213], ["P", "2i", 0.3278, 0.6655, 0.1075], ["O", "2i", 0.1407, 0.2002, 0.0419], ["O", "2i", 0.2296, 0.8354, 0.1074], ["O", "2i", 0.2325, 0.6062, 0.9908], ["O", "2i", 0.4377, 0.3612, 0.9116]], "relaxed_in": "r²SCAN+rVV10", "starting_structure": "a measured one from the Crystallography Open Database"}, "ground_state": {"method": "r²SCAN+rVV10", "program": "dft", "energy_above_hull_meV_per_atom": 115}, "notes_on_the_results": {"notes": ["By their coarse meshes of k-points, the list's energies can be several meV off.", "The lowest orders that were compared lie within 1 meV per magnetic atom of each other, so in this method the crystal would order only below about 10 K, if at all, unless other pairs of spins couple more strongly.", "Its volume ends 7% smaller than in the measured structure from which it began. The calculation leaves out thermal and zero-point expansion.", "The magnetic order is undecided, since the lowest states are too close to rank with confidence. One of them has opposed spins and no net moment, and the values are for another.", "No state is clearly lower than this one, of those found from eight collinear starts. The list's distances and energies, per Mn, are from rougher runs with fewer k-points, on the structure relaxed from parallel spins. With the full k-points, and relaxed only where that promised a gain, the best other state lies 0.4 meV per Mn lower. That is so slight that parallel spins are shown by convention. The list leaves out further states, from −0.1 up.", "Other spin states of Mn were relaxed from the one that is given, of a net 5 μB per Mn, with any net moment held. They kept its symmetry, so another distortion could lower them. The state of 3 μB lies 475 meV per Mn higher, and has no gap, so it may well need such a distortion. Holding a net 1 μB per Mn in place of 5 costs 1.9 eV with no atom moved, so that wasn't relaxed."]}}